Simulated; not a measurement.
{"formula": "Ba2ScV3O11", "space_group": "P2_1/c", "property": "effective masses", "method": {"name": "r²SCAN without spin–orbit coupling or phonons, as the bare bands' conductivity masses, averaged over each edge's carriers at 300 K", "program": "The DFT code and BoltzTraP2 26.3.1"}, "notes": ["A carrier's mass is the harmonic mean over directions.", "The distance to the next band is the least at one k-point, among the states within 0.1 eV of the edge.", "Values are capped at 50 mₑ. A heavier mass is only rough, and the interpolation's noise can make it far too light.", "Coordinates of k are in the reciprocal axes of the conventional cell.", "The remaining notes are on the crystal's structure and ground state.", "In our tests on thirteen oxides of pentavalent V, the gap in r²SCAN was from 13% narrower than the measured one to 30% wider, and more often wider."], "caution": "Some of these results are doubtful; see the notes after them.", "structure": {"cell": {"a": 12.024, "b": 7.664, "c": 11.356, "beta": 103.1}, "sites": [["Ba", "4e", 0.0559, 0.2435, 0.3897], ["Ba", "4e", 0.2745, 0.7322, 0.9431], ["Sc", "4e", 0.4977, 0.541, 0.7635], ["V", "4e", 0.1868, 0.0134, 0.1699], ["V", "4e", 0.1936, 0.0257, 0.6725], ["V", "4e", 0.4061, 0.2504, 0.9552], ["O", "4e", 0.1119, 0.5656, 0.7652], ["O", "4e", 0.1197, 0.5599, 0.0429], ["O", "4e", 0.123, 0.559, 0.5335], ["O", "4e", 0.1346, 0.5495, 0.2812], ["O", "4e", 0.1674, 0.2551, 0.6624], ["O", "4e", 0.2842, 0.138, 0.4303], ["O", "4e", 0.3237, 0.565, 0.7073], ["O", "4e", 0.3338, 0.5348, 0.1966], ["O", "4e", 0.3796, 0.0426, 0.9732], ["O", "4e", 0.4722, 0.2274, 0.3293], ["O", "4e", 0.5015, 0.1694, 0.5864]], "relaxed_in": "r²SCAN", "starting_structure": "a calculated one from the Materials Project"}, "values": {"electron_mass_mₑ": 7.1, "electron_masses_by_direction_mₑ": {"along b": 3.8, "at 2° from c": 9.2, "at 2° from the normal to the bc plane": 19}, "electron_density_of_states_mass_mₑ": 9.2, "effective_density_of_conduction_states_at_300_K_per_cm3": 7e+20, "conduction_bottom_at": "near k = (0, 0.36, 0)", "distance_to_the_next_conduction_band_eV": 0.0, "hole_mass_mₑ": 8.0, "hole_masses_by_direction_mₑ": {"along b": 2.8, "along a": "over 50", "normal to the ab plane": "over 50"}, "hole_density_of_states_mass_mₑ": 10, "effective_density_of_valence_states_at_300_K_per_cm3": 8.3e+20, "valence_top_at": "zone-boundary point k = (0.5, 0.5, 0)", "distance_to_the_next_valence_band_eV": 0.0}, "ground_state": {"method": "r²SCAN", "program": "dft", "energy_above_hull_meV_per_atom": 12, "magnetic_order": "none"}, "notes_on_the_results": {"notes": ["Holes, whose edge lies at the zone-boundary point k = (0.5, 0.5, 0): 2.76 mₑ along b, 71 along a and 1000 normal to the ab plane, with a harmonic mean of 7.95. Their density-of-states mass, with all bands and valleys, is 10.3 mₑ. Two bands meet at the edge, to within 5 meV.", "The remaining notes are on the crystal's structure and ground state.", "The crystal's relaxation moved far from the starting structure."], "on_the_method": {"known_error": "We have no test on bands as narrow as its electrons' and holes', whose masses depend strongly on the functional, and whose real carriers often hop as small polarons."}}, "run_times": {"this_property": ["r²SCAN single point with band energies, 8 runs (68 atoms, 12 k-points): from 15 s (bands at 1 k-point) to 5.3 min (bands at 160 k-points) on 16 vCPUs, summing to 18 min.", "BoltzTraP2, band interpolation and Boltzmann transport (68 atoms, 28 bands, 242 irreducible k-points): 4 s on 4 vCPUs (AMD EPYC).", "Together these used 4.8 vCPU-hours."]}}